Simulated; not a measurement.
{"formula": "Ti2Ni2Cu2InGa", "space_group": "P-4m2", "property": "electric field gradients and quadrupole couplings", "method": {"name": "r²SCAN", "program": "our DFT code", "known_error": "In our tests on 74 crystals, 83 quadrupole couplings of various elements lay typically 10% from the measured ones, and within 25% four times in five, though small ones can be far off."}, "notes": ["The gradients are for atoms at rest. Vzz is the tensor's principal value of largest size. A coupling is the size of eQVzz/h, for the isotope's tabulated quadrupole moment Q (Stone, IAEA, INDC(NDS)-0833, 2021). A site's number counts its element's sites in the structure's order.", "Spin–orbit coupling is left out, which can move the gradients at and beside In. In our tests it moved some heavy elements' by next to nothing, and Bi's in Bi₂Se₃ by over half.", "The gradient at Ni is less sure than the known error says. In our repeats of gradients over 0.3 × 10²¹ V/m² that passed our other checks, our DFT code's and VASP's sizes differed by over a quarter at 17 of 48 sites of Ni and 12 of 44 of Ir, against 4% of all others."], "caution": "Some of these results are doubtful; see the notes after them.", "values": {"sites": {"Ti1": {"Vzz_1e21_V_per_m2": -0.04, "asymmetry": 0.0, "isotope": "49Ti", "quadrupole_coupling_size_MHz": 0.247, "highest_NQR_line_MHz": 0.053}, "Ti2": {"Vzz_1e21_V_per_m2": 0.6, "asymmetry": 0.0, "isotope": "49Ti", "quadrupole_coupling_size_MHz": 3.61, "highest_NQR_line_MHz": 0.773}, "Ni": {"Vzz_1e21_V_per_m2": 0.99, "asymmetry": 0.6, "isotope": "61Ni", "quadrupole_coupling_size_MHz": 3.89, "highest_NQR_line_MHz": 2.06}, "Cu": {"Vzz_1e21_V_per_m2": 0.87, "asymmetry": 0.74, "Vzz_axis": "at right angles to c", "isotope": "63Cu", "quadrupole_coupling_size_MHz": 4.61, "highest_NQR_line_MHz": 2.51}, "In": {"Vzz_1e21_V_per_m2": 0.05, "asymmetry": 0.0, "isotope": "115In", "quadrupole_coupling_size_MHz": 0.973, "highest_NQR_line_MHz": 0.162}, "Ga": {"Vzz_1e21_V_per_m2": 1.06, "asymmetry": 0.0, "isotope": "69Ga", "quadrupole_coupling_size_MHz": 4.39, "highest_NQR_line_MHz": 2.19}}}, "structure": {"cell": {"a": 4.228, "c": 6.076}, "sites": [["Ti", "1a", 0, 0, 0], ["Ti", "1c", 0.5, 0.5, 0.5], ["Ni", "2g", 0, 0.5, 0.2676], ["Cu", "2g", 0, 0.5, 0.7322], ["In", "1b", 0.5, 0.5, 0], ["Ga", "1d", 0, 0, 0.5]], "relaxed_in": "r²SCAN", "starting_structure": "a calculated one from the Open Quantum Materials Database"}, "ground_state": {"method": "r²SCAN", "program": "our DFT code", "energy_above_hull_meV_per_atom": 14, "magnetic_order": "none"}, "notes_on_the_results": {"notes": ["By Löwdin's projections, Cu's d orbitals hold 9.70 electrons, and dxy + dx²−y² − (dxz + dyz)/2 − dz² is 0.00, with z along the axis of Vzz. These counts move charge from anions to cations, so they compare only between sites with like neighbours, and to about 0.03 electron. A positive imbalance makes Vzz more positive, but uneven p orbitals, which aren't counted, often outweigh it.", "At Ti1, Ti2, Ni, In and Ga, a coarser mesh of k-points may change the gradient by up to a quarter, or by 0.04 × 10²¹ V/m² where it is small."]}, "run_times": {"this_property": ["Our DFT code, r²SCAN single point with electric field gradients (8 atoms, 3,528 k-points): 40 s on 16 vCPUs (AMD EPYC).", "Our DFT code, r²SCAN single point with electric field gradients (8 atoms, 1,694 k-points): 66 s on 4 vCPUs (AMD EPYC).", "Our DFT code, r²SCAN single point (8 atoms, 810 k-points): 49 s on 4 vCPUs (AMD EPYC).", "Together these used 18 vCPU-minutes."]}}